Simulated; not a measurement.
{"formula": "Sr2RhCu3", "space_group": "Fmmm", "property": "electric field gradients and quadrupole couplings", "method": {"name": "r²SCAN", "program": "dft", "known_error": "In our tests on 74 crystals, 83 quadrupole couplings of various elements lay typically 10% from the measured ones, and within 25% four times in five, though small ones can be far off."}, "notes": ["The gradients are for atoms at rest. Vzz is the tensor's principal value of largest size. A coupling is the size of eQVzz/h, for the isotope's tabulated quadrupole moment Q (Stone, IAEA, INDC(NDS)-0833, 2021). A site's number counts its element's sites in the structure's order."], "caution": "Some of these results are doubtful; see the notes after them.", "structure": {"cell": {"a": 8.373, "b": 8.654, "c": 14.497}, "sites": [["Sr", "8f", 0.25, 0.25, 0.25], ["Sr", "8h", 0, 0.2458, 0], ["Rh", "8i", 0, 0, 0.1654], ["Cu", "8i", 0, 0, 0.3335], ["Cu", "16n", 0.2474, 0, 0.4172]], "relaxed_in": "r²SCAN", "starting_structure": "a calculated one from the Alexandria database"}, "values": {"sites": {"Sr1": {"Vzz_1e21_V_per_m2": -4.18, "asymmetry": 0.59, "isotope": "87Sr", "quadrupole_coupling_size_MHz": 30.9, "highest_NQR_line_MHz": 4.99}, "Sr2": {"Vzz_1e21_V_per_m2": -5.0, "asymmetry": 0.61, "isotope": "87Sr", "quadrupole_coupling_size_MHz": 36.9, "highest_NQR_line_MHz": 5.96}, "Rh": {"Vzz_1e21_V_per_m2": -2.26, "asymmetry": 0.16}, "Cu1": {"Vzz_1e21_V_per_m2": 3.28, "asymmetry": 0.57, "Vzz_axis": "along b", "isotope": "63Cu", "quadrupole_coupling_size_MHz": 17.4, "highest_NQR_line_MHz": 9.18}, "Cu2": {"Vzz_1e21_V_per_m2": 3.57, "asymmetry": 0.48, "Vzz_axis": "along b", "isotope": "63Cu", "quadrupole_coupling_size_MHz": 19.0, "highest_NQR_line_MHz": 9.84}}}, "ground_state": {"method": "r²SCAN", "program": "dft", "energy_above_hull_meV_per_atom": 66, "magnetic_order": "none"}, "notes_on_the_results": {"notes": ["By Löwdin's projections, Cu1's d orbitals hold 9.77 electrons, and dxy + dx²−y² − (dxz + dyz)/2 − dz² is −0.04, with z along the axis of Vzz; Cu2's d orbitals hold 9.76 electrons, and dxy + dx²−y² − (dxz + dyz)/2 − dz² is −0.04, with z along the axis of Vzz. These counts move charge from anions to cations, so they compare only between sites with like neighbours, and to about 0.03 electron. A positive imbalance makes Vzz more positive, but uneven p orbitals, which aren't counted, often outweigh it.", "At Sr1, Sr2 and Rh, a coarser mesh of k-points may change the gradient by up to a quarter, or by 0.04 × 10²¹ V/m² where it is small."]}, "run_times": {"this_property": ["r²SCAN single point with electric field gradients, 2 runs (12 atoms): 25 s (360 k-points) and 34 s (864 k-points) on 16 vCPUs (Intel Xeon).", "r²SCAN single point (12 atoms, 360 k-points): 32 s on 16 vCPUs (Intel Xeon).", "Together these used 24 vCPU-minutes."]}}